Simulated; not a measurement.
{"formula": "BaPt2GaGe", "space_group": "I4mm", "property": "optical response and colour of a metal", "method": {"name": "r²SCAN", "program": "dft", "known_error": "In our tests on 21 metals, its reflectance near 633 nm missed the measured one by 4 percentage points in the median, but by 19 to 28 in copper, TiN and AuAl₂, and in an earlier test by 38 in VN."}, "notes": ["The spectrum is that of independent particles, without local fields or spin–orbit coupling. The free electrons' damping isn't calculated, but taken as 0.1 eV. The transitions between bands are smeared by 0.1 eV, and their lifetimes, which would smooth peaks and dips, are left out.", "A reflectance is a flat surface's at normal incidence, and the colour is that of its mirror reflection in daylight. They and ε are means over polarisations. The film is free-standing and has that mean ε, and the sunlight is AM1.5G. The sphere is far smaller than the wavelength, and a value for a range is a mean over photon energy. The dip is the lowest clear local minimum from 390 to 750 nm, and its place is only rough.", "The lowest plasmon is taken as the first energy at which ε₁ rises through zero with an ε₂ under 2, or under 5 if that zero is sharp. The strongest peak of energy loss can lie far higher. Over 8 eV ε₁ often grazes zero, so the plasmon can be many eV wide, and another zero could have counted. Its energy hasn't been tested against measurement."], "structure": {"cell": {"a": 4.463, "c": 11.088}, "sites": [["Ba", "2a", 0, 0, 0], ["Pt", "4b", 0, 0.5, 0.2471], ["Ga", "2a", 0, 0, 0.3522], ["Ge", "2a", 0, 0, 0.6446]], "relaxed_in": "r²SCAN", "starting_structure": "a calculated one from the Alexandria database"}, "values": {"unscreened_plasma_energy_of_free_electrons_eV": 5.07, "least_unscreened_plasma_energy_over_polarisations_eV": 4.11, "polarisation_of_plasmon_and_onset": "across c", "lowest_plasmon_eV": 11.9, "interband_onset_eV": null, "reflectance_percent": {"450 nm": 37, "550 nm": 41, "633 nm": 64, "650 nm": 67}, "permittivity_at_633_nm": {"ε1": -6.8, "ε2": 6.9}, "dip_in_reflectance": {"wavelength_nm": 570, "reflectance_percent": 38}, "interband_ε2": {"0.5 eV": 55, "0.75 eV": 30, "1 eV": 18, "1.25 eV": 14, "1.5 eV": 15, "2 eV": 6.0, "3 eV": 9.8, "5 eV": 5.4}, "plasmonic_quality_−ε1/ε2_at_633_nm": 0.99, "colour_CIELAB": {"L*": 72, "a*": 7, "b*": 7, "C*": 10}, "sunlight_absorbed_by_an_opaque_piece_percent": 41, "daylight_through_a_10_nm_film_percent": 46, "width_of_hyperbolic_range_eV": 0.0, "absorption_of_a_small_sphere_in_water_um2_per_um3": {"400 to 700 nm": 27, "700 to 1350 nm": 7.1}, "mean_interband_ε2_from_800_to_2500_nm": 23}, "ground_state": {"method": "r²SCAN", "program": "dft", "energy_above_hull_meV_per_atom": 89, "magnetic_order": "none"}, "notes_on_the_results": {"notes": ["The free electrons' plasma energy is 5.07 eV (5.5 across c and 4.1 along c). The plasmon is given for light polarised across c, where the crystal conducts best. That polarisation's ε₁ first rises through zero at 2.14 eV, but with an ε₂ of 7.7 that is too damped to count as a plasmon. The lowest zero that is sharp, or has little loss, is the plasmon at 11.90 eV.", "Up to 8 eV, the mean ε₂ of the transitions between bands has local peaks of 58 at 0.4 eV, 20 at 1.6 eV, 9.8 at 3.0 eV and 6.9 at 6.0 eV. For light polarised across c, the ε₂ of the transitions between bands is already over 1 at 0.3 eV, the lowest energy that is looked at, so no onset is given. A clear window, in which it stays under 1 just above the plasmon, is looked for only where the plasmon lies under 5 eV.", "At 633 nm, depending on the polarisation, it reflects 63% across c and 65% along c, a contrast of 2 points.", "Between 0.5 and 5 eV, a small sphere of it in water absorbs with its most prominent peak at 2.05 eV, where its cross-section for each volume is 36 μm² per μm³ and ε is −4.3 + 5.2i for the polarisation that absorbs most. By 5 eV that cross-section has risen further, to 56. The sphere's plasmon needs ε₁ near −3.5 and a small ε₂.", "From 2.99 eV to 4.69 eV, ε₁ is negative for one polarisation and positive for another, and that is the widest of several such stretches. But to count as hyperbolic it has to be larger in size than ε₂ in both, and no such range is 0.05 eV wide. Within that stretch it comes nearest at 3.40 eV, where ε is −3.0 + 8.7i across c and 4.9 + 3.0i along c."]}, "run_times": {"this_property": ["r²SCAN single point with independent-particle optics (5 atoms, 512 k-points, 86 bands, k·p interpolation between the k-points): 62 s on 4 vCPUs (Intel Xeon)."]}}